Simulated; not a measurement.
{"material": "Si/Si₀.₄₀₆₂₅Ge₀.₅₉₃₇₅ on Si(110)", "family": "junctions of silicon, germanium and tin", "design": {"substrate": "Si", "face": "110", "first": "Si", "second": "Si0.40625Ge0.59375"}, "junction": "Si/Si₀.₄₀₆₂₅Ge₀.₅₉₃₇₅ on Si(110)", "substrate": "Si", "face": "110", "method": "VASP. Each layer is strained to the substrate's lattice and relaxed in r²SCAN+rVV10. Its band edges are HSE06's, plus the shift that spin–orbit coupling gives the valence edge in r²SCAN. A superlattice of the two, relaxed in r²SCAN, lines them up. An alloy's conduction edge is the centre of its lowest unfolded valley. Its valence edge comes from the centre of its cell's three top levels, split again by the standard three-band formula, with its parents' calculated splitting under this strain and the cell's own strength of spin–orbit coupling.", "check_against_measurements": {"summary": "Against 19 measured junctions on (001), the barrier for holes missed by 0.10 eV on average, which passed narrowly. Most were measured by only one laboratory each, 17 have pure silicon as one side, and only three differ in tin, by up to 10%. The four barriers for electrons all join silicon to alloys with at most 35% germanium, so those in germanium-rich or tin alloys are unchecked, as are junctions of germanium with its tin alloys, the (110) face and the gaps.", "properties": {"barrier for holes": {"bar": "met", "least_change_taken_as_resolved": "0.2 eV"}, "barrier for electrons": {"bar": "missed, with only four measured junctions against the six needed, though those were 0.05 eV off on average", "least_change_taken_as_resolved": "0.2 eV"}}}, "limits": "The atoms are at rest and the interfaces abrupt. Each layer is taken as coherent and uniform, whether or not it could be grown so. This method's gaps are mostly too small, by up to about 0.3 eV in cubic III–V compounds, 0.5 in cubic II–VI ones and 0.9 in ZnO, so it can close a narrow gap that is really open. Against the centre of the top levels in cells of 256 atoms, in r²SCAN without spin–orbit coupling, an alloy's valence edge was mostly within 0.04 eV, but up to 0.12 too low in alloys of very unlike anions, whose highest, partly localised level lay up to 0.18 above it. The small cell also mixes the valleys, so the conduction edge can lie 0.3 eV above the cell's lowest level, and is then uncertain by about 0.1.", "definition": "A barrier is the step in energy that a carrier meets in passing from the first layer into the second, as the mean of the superlattice's two interfaces. For electrons it is the second layer's conduction edge less the first's, and for holes the first layer's valence edge less the second's.", "barriers_eV": {"HSE06": {"electrons": 0.136, "holes": -0.61}, "HSE06 with spin–orbit coupling": {"electrons": 0.136, "holes": -0.643}}, "alignment_as_calculated": "of type II, with electrons in the first layer and holes in the second, whose edges lie 0.48 eV apart, though its smaller barrier is near enough to zero for the method's error to change the type", "first_layer": {"material": "Si", "cell": "four atoms", "unstrained_a_by_Vegards_law_A": 5.432, "mean_strain_in_plane_percent": 0.0, "strain_along_growth_axis_percent": -0.0, "mean_tensile_stress_in_plane_GPa": 0.0, "mean_bond_lengths_A": {"Si–Si": 2.352}, "band_gap_eV": {"HSE06": 1.138, "HSE06 with spin–orbit coupling": 1.123}, "HSE06_valleys_above_conduction_edge_eV": {"Δ": [-0.0, -0.0, 0.0], "X": [0.15, 0.15, 0.15], "L": [1.1, 1.1, 1.1, 1.1], "Γ": [2.18]}, "r2SCAN_splitting_of_top_two_valence_bands_eV": 0.0, "structure_before_relaxing": {"cell_A": [[3.841, 0.0, 0.0], [0.0, 5.432, 0.0], [0.0, 0.0, 3.841]], "symbols": ["Si", "Si", "Si", "Si"], "positions_A": [[0.0, 0.0, 0.96], [0.0, 1.358, 2.881], [1.92, 2.716, 2.881], [1.92, 4.074, 0.96]]}, "structure_after_relaxing": {"cell_A": [[3.841, 0.0, 0.0], [0.0, 5.432, 0.0], [0.0, 0.0, 3.841]], "symbols": ["Si", "Si", "Si", "Si"], "positions_A": [[0.0, 0.0, 0.96], [0.0, 1.358, 2.881], [1.92, 2.716, 2.881], [1.92, 4.074, 0.96]]}}, "second_layer": {"material": "Si0.40625Ge0.59375", "cell": "one special quasirandom structure of 32 atoms", "unstrained_a_by_Vegards_law_A": 5.561, "mean_strain_in_plane_percent": -2.32, "strain_along_growth_axis_percent": 1.02, "mean_tensile_stress_in_plane_GPa": -4.6, "mean_bond_lengths_A": {"Ge–Ge": 2.411, "Si–Ge": 2.372, "Si–Si": 2.335}, "band_gap_eV": {"HSE06": 0.665, "HSE06 with spin–orbit coupling": 0.616}, "HSE06_valleys_above_conduction_edge_eV": {"Δ": [0.27, 0.26, 0.0], "X": [0.39, 0.37, 0.01], "L": [0.9, 0.88, 0.47, 0.45], "Γ": [1.59]}, "splitting_of_top_two_valence_bands_from_its_parents_under_this_strain_eV": 0.113, "small_cells_own_highest_level_above_the_valence_edge_eV": 0.002, "structure_before_relaxing": {"cell_A": [[7.682, 0.0, 0.0], [0.0, 10.864, 0.0], [0.0, 0.0, 7.976]], "symbols": ["Si", "Si", "Ge", "Ge", "Si", "Ge", "Si", "Ge", "Ge", "Si", "Si", "Ge", "Ge", "Si", "Ge", "Si", "Ge", "Ge", "Ge", "Ge", "Si", "Ge", "Ge", "Si", "Ge", "Si", "Ge", "Ge", "Ge", "Ge", "Si", "Si"], "positions_A": [[0.0, 0.0, 0.997], [0.0, 1.358, 2.991], [1.92, 2.716, 2.991], [1.92, 4.074, 0.997], [0.0, 0.0, 4.985], [0.0, 1.358, 6.979], [1.92, 2.716, 6.979], [1.92, 4.074, 4.985], [0.0, 5.432, 0.997], [0.0, 6.79, 2.991], [1.92, 8.148, 2.991], [1.92, 9.506, 0.997], [0.0, 5.432, 4.985], [0.0, 6.79, 6.979], [1.92, 8.148, 6.979], [1.92, 9.506, 4.985], [3.841, 0.0, 0.997], [3.841, 1.358, 2.991], [5.762, 2.716, 2.991], [5.762, 4.074, 0.997], [3.841, 0.0, 4.985], [3.841, 1.358, 6.979], [5.762, 2.716, 6.979], [5.762, 4.074, 4.985], [3.841, 5.432, 0.997], [3.841, 6.79, 2.991], [5.762, 8.148, 2.991], [5.762, 9.506, 0.997], [3.841, 5.432, 4.985], [3.841, 6.79, 6.979], [5.762, 8.148, 6.979], [5.762, 9.506, 4.985]]}, "structure_after_relaxing": {"cell_A": [[7.682, 0.0, 0.0], [0.0, 10.864, 0.0], [0.0, 0.0, 7.945]], "symbols": ["Si", "Si", "Ge", "Ge", "Si", "Ge", "Si", "Ge", "Ge", "Si", "Si", "Ge", "Ge", "Si", "Ge", "Si", "Ge", "Ge", "Ge", "Ge", "Si", "Ge", "Ge", "Si", "Ge", "Si", "Ge", "Ge", "Ge", "Ge", "Si", "Si"], "positions_A": [[-0.001, 0.024, 1.018], [-0.009, 1.291, 2.99], [1.887, 2.689, 2.985], [1.912, 4.045, 0.969], [0.004, -0.019, 4.942], [0.024, 1.31, 6.943], [1.914, 2.714, 6.944], [1.907, 4.048, 4.987], [0.003, 5.507, 0.989], [0.023, 6.804, 2.993], [1.916, 8.151, 3.013], [1.889, 9.482, 1.029], [-0.02, 5.476, 4.968], [-0.025, 6.811, 6.937], [1.889, 8.182, 6.92], [1.913, 9.503, 4.934], [3.843, 0.004, 0.99], [3.852, 1.314, 3.018], [5.798, 2.716, 3.015], [5.768, 4.067, 1.004], [3.838, -0.047, 4.968], [3.816, 1.333, 6.912], [5.766, 2.74, 6.918], [5.775, 4.077, 4.956], [3.835, 5.478, 1.02], [3.817, 6.809, 2.991], [5.764, 8.157, 3.009], [5.795, 9.483, 0.97], [3.859, 5.444, 4.938], [3.868, 6.814, 6.941], [5.793, 8.181, 6.921], [5.771, 9.508, 4.985]]}}, "superlattice_before_relaxing": {"cell_A": [[7.682, 0.0, 0.0], [0.0, 10.864, 0.0], [0.0, 0.0, 31.254]], "symbols": ["Si", "Si", "Si", "Si", "Si", "Si", "Si", "Si", "Si", "Si", "Si", "Si", "Si", "Si", "Si", "Si", "Si", "Si", "Si", "Si", "Si", "Si", "Si", "Si", "Si", "Si", "Si", "Si", "Si", "Si", "Si", "Si", "Si", "Si", "Si", "Si", "Si", "Si", "Si", "Si", "Si", "Si", "Si", "Si", "Si", "Si", "Si", "Si", "Si", "Si", "Si", "Si", "Si", "Si", "Si", "Si", "Si", "Si", "Si", "Si", "Si", "Si", "Si", "Si", "Si", "Si", "Ge", "Ge", "Si", "Ge", "Si", "Ge", "Ge", "Si", "Si", "Ge", "Ge", "Si", "Ge", "Si", "Ge", "Ge", "Ge", "Ge", "Si", "Ge", "Ge", "Si", "Ge", "Si", "Ge", "Ge", "Ge", "Ge", "Si", "Si", "Si", "Si", "Ge", "Ge", "Si", "Ge", "Si", "Ge", "Ge", "Si", "Si", "Ge", "Ge", "Si", "Ge", "Si", "Ge", "Ge", "Ge", "Ge", "Si", "Ge", "Ge", "Si", "Ge", "Si", "Ge", "Ge", "Ge", "Ge", "Si", "Si"], "positions_A": [[0.0, 0.0, 0.96], [0.0, 1.358, 2.881], [1.92, 2.716, 2.881], [1.92, 4.074, 0.96], [0.0, 0.0, 4.801], [0.0, 1.358, 6.722], [1.92, 2.716, 6.722], [1.92, 4.074, 4.801], [0.0, 0.0, 8.642], [0.0, 1.358, 10.563], [1.92, 2.716, 10.563], [1.92, 4.074, 8.642], [0.0, 0.0, 12.483], [0.0, 1.358, 14.404], [1.92, 2.716, 14.404], [1.92, 4.074, 12.483], [0.0, 5.432, 0.96], [0.0, 6.79, 2.881], [1.92, 8.148, 2.881], [1.92, 9.506, 0.96], [0.0, 5.432, 4.801], [0.0, 6.79, 6.722], [1.92, 8.148, 6.722], [1.92, 9.506, 4.801], [0.0, 5.432, 8.642], [0.0, 6.79, 10.563], [1.92, 8.148, 10.563], [1.92, 9.506, 8.642], [0.0, 5.432, 12.483], [0.0, 6.79, 14.404], [1.92, 8.148, 14.404], [1.92, 9.506, 12.483], [3.841, 0.0, 0.96], [3.841, 1.358, 2.881], [5.762, 2.716, 2.881], [5.762, 4.074, 0.96], [3.841, 0.0, 4.801], [3.841, 1.358, 6.722], [5.762, 2.716, 6.722], [5.762, 4.074, 4.801], [3.841, 0.0, 8.642], [3.841, 1.358, 10.563], [5.762, 2.716, 10.563], [5.762, 4.074, 8.642], [3.841, 0.0, 12.483], [3.841, 1.358, 14.404], [5.762, 2.716, 14.404], [5.762, 4.074, 12.483], [3.841, 5.432, 0.96], [3.841, 6.79, 2.881], [5.762, 8.148, 2.881], [5.762, 9.506, 0.96], [3.841, 5.432, 4.801], [3.841, 6.79, 6.722], [5.762, 8.148, 6.722], [5.762, 9.506, 4.801], [3.841, 5.432, 8.642], [3.841, 6.79, 10.563], [5.762, 8.148, 10.563], [5.762, 9.506, 8.642], [3.841, 5.432, 12.483], [3.841, 6.79, 14.404], [5.762, 8.148, 14.404], [5.762, 9.506, 12.483], [7.681, 0.024, 16.382], [7.673, 1.291, 18.354], [1.887, 2.689, 18.349], [1.912, 4.045, 16.333], [0.004, 10.845, 20.306], [0.024, 1.31, 22.307], [1.914, 2.714, 22.308], [1.907, 4.048, 20.351], [0.003, 5.507, 16.353], [0.023, 6.804, 18.357], [1.916, 8.151, 18.377], [1.889, 9.482, 16.393], [7.662, 5.476, 20.332], [7.657, 6.811, 22.301], [1.889, 8.182, 22.284], [1.913, 9.503, 20.298], [3.843, 0.004, 16.354], [3.852, 1.314, 18.382], [5.798, 2.716, 18.379], [5.768, 4.067, 16.368], [3.838, 10.817, 20.332], [3.816, 1.333, 22.276], [5.766, 2.74, 22.282], [5.775, 4.077, 20.32], [3.835, 5.478, 16.384], [3.817, 6.809, 18.355], [5.764, 8.157, 18.373], [5.795, 9.483, 16.334], [3.859, 5.444, 20.302], [3.868, 6.814, 22.305], [5.793, 8.181, 22.285], [5.771, 9.508, 20.349], [7.681, 0.024, 24.327], [7.673, 1.291, 26.298], [1.887, 2.689, 26.293], [1.912, 4.045, 24.278], [0.004, 10.845, 28.25], [0.024, 1.31, 30.252], [1.914, 2.714, 30.253], [1.907, 4.048, 28.296], [0.003, 5.507, 24.298], [0.023, 6.804, 26.302], [1.916, 8.151, 26.322], [1.889, 9.482, 24.338], [7.662, 5.476, 28.277], [7.657, 6.811, 30.246], [1.889, 8.182, 30.228], [1.913, 9.503, 28.243], [3.843, 0.004, 24.298], [3.852, 1.314, 26.327], [5.798, 2.716, 26.324], [5.768, 4.067, 24.313], [3.838, 10.817, 28.277], [3.816, 1.333, 30.221], [5.766, 2.74, 30.227], [5.775, 4.077, 28.265], [3.835, 5.478, 24.329], [3.817, 6.809, 26.3], [5.764, 8.157, 26.318], [5.795, 9.483, 24.279], [3.859, 5.444, 28.247], [3.868, 6.814, 30.249], [5.793, 8.181, 30.23], [5.771, 9.508, 28.294]]}, "superlattice_after_relaxing": {"cell_A": [[7.682, 0.0, 0.0], [0.0, 10.864, 0.0], [0.0, 0.0, 31.254]], "symbols": ["Si", "Si", "Si", "Si", "Si", "Si", "Si", "Si", "Si", "Si", "Si", "Si", "Si", "Si", "Si", "Si", "Si", "Si", "Si", "Si", "Si", "Si", "Si", "Si", "Si", "Si", "Si", "Si", "Si", "Si", "Si", "Si", "Si", "Si", "Si", "Si", "Si", "Si", "Si", "Si", "Si", "Si", "Si", "Si", "Si", "Si", "Si", "Si", "Si", "Si", "Si", "Si", "Si", "Si", "Si", "Si", "Si", "Si", "Si", "Si", "Si", "Si", "Si", "Si", "Si", "Si", "Ge", "Ge", "Si", "Ge", "Si", "Ge", "Ge", "Si", "Si", "Ge", "Ge", "Si", "Ge", "Si", "Ge", "Ge", "Ge", "Ge", "Si", "Ge", "Ge", "Si", "Ge", "Si", "Ge", "Ge", "Ge", "Ge", "Si", "Si", "Si", "Si", "Ge", "Ge", "Si", "Ge", "Si", "Ge", "Ge", "Si", "Si", "Ge", "Ge", "Si", "Ge", "Si", "Ge", "Ge", "Ge", "Ge", "Si", "Ge", "Ge", "Si", "Ge", "Si", "Ge", "Ge", "Ge", "Ge", "Si", "Si"], "positions_A": [[-0.002, -0.008, 0.978], [-0.001, 1.366, 2.881], [1.919, 2.72, 2.872], [1.916, 4.077, 0.949], [-0.0, 0.001, 4.797], [-0.0, 1.357, 6.72], [1.92, 2.714, 6.714], [1.921, 4.074, 4.795], [0.0, -0.0, 8.642], [-0.0, 1.36, 10.563], [1.921, 2.716, 10.549], [1.92, 4.075, 8.631], [-0.001, 0.0, 12.484], [0.002, 1.352, 14.413], [1.915, 2.706, 14.37], [1.919, 4.075, 12.465], [-0.002, 5.441, 0.949], [0.002, 6.788, 2.876], [1.92, 8.143, 2.884], [1.918, 9.52, 0.986], [0.001, 5.43, 4.795], [0.0, 6.792, 6.712], [1.92, 8.15, 6.717], [1.921, 9.508, 4.798], [0.0, 5.434, 8.632], [-0.0, 6.791, 10.552], [1.921, 8.148, 10.557], [1.92, 9.506, 8.638], [0.0, 5.424, 12.466], [0.002, 6.8, 14.364], [1.915, 8.143, 14.374], [1.921, 9.515, 12.471], [3.844, -0.015, 0.983], [3.842, 1.366, 2.879], [5.763, 2.719, 2.882], [5.765, 4.088, 0.975], [3.841, 0.002, 4.795], [3.841, 1.358, 6.716], [5.762, 2.715, 6.718], [5.761, 4.076, 4.801], [3.841, -0.001, 8.633], [3.841, 1.36, 10.549], [5.761, 2.716, 10.553], [5.762, 4.076, 8.635], [3.842, 0.002, 12.466], [3.839, 1.376, 14.37], [5.767, 2.706, 14.382], [5.763, 4.073, 12.473], [3.842, 5.422, 0.975], [3.839, 6.788, 2.884], [5.762, 8.14, 2.875], [5.765, 9.505, 0.963], [3.841, 5.431, 4.802], [3.841, 6.792, 6.719], [5.762, 8.15, 6.711], [5.761, 9.507, 4.79], [3.841, 5.433, 8.637], [3.841, 6.789, 10.558], [5.761, 8.148, 10.55], [5.762, 9.506, 8.632], [3.841, 5.427, 12.477], [3.839, 6.808, 14.377], [5.767, 8.137, 14.363], [5.761, 9.512, 12.464], [7.684, 0.034, 16.364], [7.674, 1.283, 18.352], [1.888, 2.684, 18.357], [1.917, 4.043, 16.344], [0.004, 10.844, 20.308], [0.025, 1.31, 22.307], [1.914, 2.716, 22.316], [1.906, 4.048, 20.358], [0.004, 5.498, 16.365], [0.021, 6.807, 18.361], [1.917, 8.157, 18.37], [1.89, 9.467, 16.364], [7.661, 5.479, 20.337], [7.656, 6.808, 22.309], [1.888, 8.179, 22.286], [1.912, 9.5, 20.299], [3.839, 0.019, 16.328], [3.85, 1.303, 18.381], [5.797, 2.712, 18.376], [5.765, 4.053, 16.352], [3.838, 10.814, 20.337], [3.814, 1.333, 22.281], [5.766, 2.741, 22.284], [5.775, 4.075, 20.318], [3.837, 5.49, 16.367], [3.818, 6.811, 18.349], [5.764, 8.166, 18.377], [5.792, 9.486, 16.33], [3.861, 5.445, 20.299], [3.87, 6.812, 22.306], [5.794, 8.181, 22.295], [5.771, 9.507, 20.359], [7.681, 0.026, 24.328], [7.674, 1.287, 26.301], [1.885, 2.689, 26.31], [1.912, 4.043, 24.29], [0.005, 10.843, 28.251], [0.023, 1.318, 30.242], [1.92, 2.725, 30.287], [1.908, 4.047, 28.316], [0.003, 5.506, 24.309], [0.023, 6.803, 26.315], [1.915, 8.151, 26.33], [1.887, 9.481, 24.343], [7.661, 5.484, 28.297], [7.654, 6.8, 30.286], [1.893, 8.185, 30.26], [1.912, 9.493, 28.258], [3.843, 0.005, 24.308], [3.85, 1.311, 26.343], [5.799, 2.714, 26.335], [5.769, 4.064, 24.32], [3.837, 10.815, 28.297], [3.817, 1.317, 30.258], [5.761, 2.751, 30.25], [5.773, 4.077, 28.277], [3.836, 5.478, 24.335], [3.816, 6.811, 26.306], [5.765, 8.158, 26.333], [5.796, 9.483, 24.29], [3.86, 5.449, 28.254], [3.872, 6.796, 30.277], [5.789, 8.192, 30.27], [5.771, 9.503, 28.315]]}, "run_times": ["r²SCAN+rVV10 relaxation of a strained layer in VASP, 2 runs (4 to 32 atoms): 40 to 2,656 s each on 16 vCPUs (AMD EPYC, Intel Xeon).", "r²SCAN and HSE06 levels of a strained layer in VASP, 2 runs (4 to 32 atoms): 31 to 1,521 s each on 16 vCPUs (AMD EPYC, Intel Xeon).", "r²SCAN levels of a strained layer, without and with spin–orbit coupling, in VASP, 2 runs (4 to 32 atoms): 21 to 475 s each on 16 vCPUs (AMD EPYC, Intel Xeon).", "r²SCAN relaxation of the superlattice in VASP (128 atoms): 627 s on 60 vCPUs (Intel Xeon)."]}